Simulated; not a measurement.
{"material": "Hf0.5Zr0.5O2 with La on 12.5% of the cation sites, Si on 6.25% of the cation sites and compensating vacancies on 3.12% of the O sites, stress-free", "series": ["Hf0.5Zr0.5O2 with 4 X on cation sites, 2 Si on cation sites and 2 anion vacancies, in a cell of 32 formula units, stress-free: the element X changes", "Hf0.5Zr0.5O2 with 2n La on cation sites, n Si on cation sites and n anion vacancies, in a cell of 32 formula units, stress-free: the number n changes", "Fluorite oxides with 4 La on cation sites, 2 Si on cation sites and 2 anion vacancies, in a cell of 32 formula units, stress-free: the host changes", "Hf0.5Zr0.5O2 with 4 La on cation sites, 2 X on cation sites and 2 anion vacancies, in a cell of 32 formula units, stress-free: the element X changes"], "method": "Plane-wave PAW DFT in our DFT code, with static nuclei, in a neutral periodic cell of 32 formula units, Hf13Zr13La4Si2O62. Structures were searched with the learned potential PET-MAD, which also proposed the steps, and relaxed on r²SCAN+rVV10's forces at the k-point (¼, ¼, ¼). Values in r²SCAN, PBEsol and LDA are each relaxed again in that functional, on its own lattice, and HSE06's are single points on the r²SCAN+rVV10 structures. Energies, gaps and charges are taken on four k-points that include Γ, after a search for lower electronic states, which also tries spin in the main method, and in the others if the gap is narrow. A gap is between the last filled and the first empty level there, a defect's included. The smooth cutoff is centred at 570 eV, or 510 eV in HSE06. The cell's edges are free and its angles held, but for the monoclinic phase's own. The polar phase's long axis is a, its polar and spacer layers alternate along b, and its polar axis is c. Space groups are those of the pure oxides. Each phase was tested for a plateau by relaxing its atoms further, towards 0.001 eV/Å, and then its cell if they moved, and any fall of over 0.5 meV per formula unit was kept. The cations are in one fixed quasi-random arrangement. Coordinations are Hoppe's effective ones, with their weighted bond lengths. PET-MAD tried each compensating vacancy or guest anion on each site in turn, separately in each stress-free phase. With several such vacancies that reaches only a few of their arrangements, so a phase's lowest one may lie several to tens of meV per formula unit under the one that is given. The search for the tetragonal phase leans against forms in which Hf and Zr lose their eighth bond, and of two searches for a sevenfold phase, one that keeps it whole is preferred to one that half collapses. Two cells' levels are lined up by the mean electrostatic potential at their O atoms. There is no vibrational, surface or interface energy.", "known_errors": ["The checks against measurements give mean differences, for r²SCAN+rVV10 unless another method is named. Our marks were set beforehand. A value's is in brackets, and changes between compositions or stresses have to be within 50% of their size, with 80% going the right way.", "The polar phase's lattice constants, against measured ones of HfO2 with Ce, Y or Zr and of ZrO2: 0.6% off on 16 values (mark 1%). This met our marks.", "The HSE06 gap, against a film of Hf0.5Zr0.5O2: 6% too high on 1 value (mark 10%). This met our marks.", "The tetragonal phase's energy over the monoclinic's at 0 K, against the heats of that change in hot HfO2 and ZrO2: 28% too high on 2 values (mark 30%); the change is 98% off. This missed our marks.", "Whether the dopants with which one lab found a high remanent polarisation (Y, La, Sr, Ba, Nd, Sm and Er) favour polar over monoclinic HfO2, at 6.25%, more than those with a low one (Al, Ga, In, Mg, Co and Ni): 42 of 42 pairs go the right way. This met our marks. The order within either group wasn't tested.", "Which way HfO2's phases move with more Y, Sr, Ba, Mg or Ce, against experiment: 5 of 6 go the right way. This met our marks. The wrong one is Mg's.", "Other dopants weren't checked, nor the effects of vacancies or strain.", "VASP's r²SCAN+rVV10 differs by 6% on 23 energies (of 36 meV per formula unit on average).", "In undoped crystals, on 33 energies (of 47 meV per formula unit on average), the differences from the RPA are 6% for r²SCAN+rVV10, 33% for r²SCAN, 13% for PBEsol, 35% for LDA and 50% for HSE06.", "A doped cell's stress-free phases are searched twice, the second time harder. So a lower form may remain.", "Another quasi-random arrangement of the dopants changed 84 energies between phases by 24% on average, and 28 meV per formula unit at most."], "doubts": ["Some of these results are doubtful; see the notes after them."], "energy_over_the_polar_phase_meV_per_formula_unit": {"monoclinic (P2₁/c)": {"r²SCAN+rVV10": 21.1, "r²SCAN": 9.1, "PBEsol": 6.1, "LDA": 16.1, "HSE06": -1.4, "methods_agree_on_the_sign": "too close to tell"}, "antipolar orthorhombic (Pbca)": {"r²SCAN+rVV10": -2.5, "r²SCAN": 3.9, "PBEsol": -0.2, "LDA": -4.9, "HSE06": 6.3, "methods_agree_on_the_sign": "no"}, "tetragonal (P4₂/nmc)": {"r²SCAN+rVV10": -48.7, "r²SCAN": -43.1, "PBEsol": -51.1, "LDA": -62.7, "HSE06": -49.6, "methods_agree_on_the_sign": "yes"}}, "lowest_of_these": {"r²SCAN+rVV10": "tetragonal", "r²SCAN": "tetragonal", "PBEsol": "tetragonal", "LDA": "tetragonal", "HSE06": "tetragonal"}, "r²SCAN+rVV10_over_the_polar_phase_in_two_other_quasi_random_arrangements_searched_once_meV_per_formula_unit": ["no polar phase was found", {"monoclinic": 8.9, "tetragonal": -119.7}], "changes": {"from": "Hf0.5Zr0.5O2, stress-free", "the monoclinic (P2₁/c) phase's energy over the polar phase's, in meV per formula unit": {"r²SCAN+rVV10": 60.0, "r²SCAN": 64.8, "PBEsol": 62.5, "LDA": 60.3, "HSE06": 64.2, "methods_agree_on_the_sign": "yes"}, "the antipolar orthorhombic (Pbca) phase's energy over the polar phase's, in meV per formula unit": {"r²SCAN+rVV10": 14.3, "r²SCAN": 16.9, "PBEsol": 13.8, "LDA": 11.0, "HSE06": 16.8, "methods_agree_on_the_sign": "yes"}, "the tetragonal (P4₂/nmc) phase's energy over the polar phase's, in meV per formula unit": {"r²SCAN+rVV10": -102.6, "r²SCAN": -99.5, "PBEsol": -101.6, "LDA": -101.9, "HSE06": -103.8, "methods_agree_on_the_sign": "yes"}, "the polar phase's gap, in eV": {"r²SCAN+rVV10": -0.4, "r²SCAN": -0.34, "PBEsol": -0.34, "LDA": -0.42, "HSE06": -0.41, "methods_agree_on_the_sign": "yes"}, "the polar phase's last filled and first empty levels, in eV": {"HSE06": [0.18, -0.23]}}, "phases": {"polar orthorhombic (Pca2₁)": {"search": "PET-MAD relaxed 379 starts, of which 124 kept this phase, and r²SCAN+rVV10 refined 14.", "r²SCAN+rVV10": {"a_b_c_A": [5.347, 5.11, 5.128], "volume_per_cation_site_A3": 35.03, "by_element": {"La": {"coordination": 7.3, "bond_A": 2.445, "bader_charge_e": 2.17}, "Hf": {"coordination": 6.2, "bond_A": 2.108, "bader_charge_e": 2.71}, "Zr": {"coordination": 6.2, "bond_A": 2.132, "bader_charge_e": 2.68}, "Si": {"coordination": 4.3, "bond_A": 1.69, "bader_charge_e": 3.31}, "O": {"coordination": 2.9, "bond_A": 2.077, "bader_charge_e": -1.38}}, "mean_anion_shifts_from_fluorite_A": {"tetragonal_along_a": 0.35, "polar_along_c": 0.22, "antipolar_along_c": 0.215}, "rms_shift_from_the_pure_phase_A": 0.34}, "r²SCAN": {"a_b_c_A": [5.365, 5.127, 5.143]}, "PBEsol": {"a_b_c_A": [5.334, 5.105, 5.121]}, "LDA": {"a_b_c_A": [5.28, 5.064, 5.078]}, "gap_eV": {"r²SCAN+rVV10": 4.18, "r²SCAN": 4.24, "PBEsol": 3.69, "LDA": 3.63, "HSE06": 5.31}, "lowest_sites_found": [{"what": "anion vacancy", "bonded_sites": ["Hf", "Hf", "Hf", "Zr"], "nearest_dopant_A": 4.2, "nearest_vacancy_A": 5.4}, {"what": "anion vacancy", "bonded_sites": ["Hf", "La", "Zr"], "nearest_dopant_A": 2.1, "nearest_vacancy_A": 5.4}]}, "monoclinic (P2₁/c)": {"search": "PET-MAD relaxed 291 starts, of which 141 kept this phase, and r²SCAN+rVV10 refined 18.", "r²SCAN+rVV10": {"a_b_c_A": [5.336, 5.234, 5.209], "angles_deg": [90.0, 90.0, 98.9], "volume_per_cation_site_A3": 35.93, "by_element": {"La": {"coordination": 6.5, "bond_A": 2.39, "bader_charge_e": 2.15}, "Hf": {"coordination": 6.4, "bond_A": 2.114, "bader_charge_e": 2.7}, "Zr": {"coordination": 6.3, "bond_A": 2.138, "bader_charge_e": 2.68}, "Si": {"coordination": 4.0, "bond_A": 1.664, "bader_charge_e": 3.3}, "O": {"coordination": 2.9, "bond_A": 2.077, "bader_charge_e": -1.37}}}, "r²SCAN": {"a_b_c_A": [5.36, 5.254, 5.22], "angles_deg": [90.0, 90.0, 99.1]}, "PBEsol": {"a_b_c_A": [5.332, 5.231, 5.202], "angles_deg": [90.0, 90.0, 99.3]}, "LDA": {"a_b_c_A": [5.279, 5.185, 5.161], "angles_deg": [90.0, 90.0, 99.1]}, "gap_eV": {"r²SCAN+rVV10": 4.25, "r²SCAN": 4.27, "PBEsol": 3.76, "LDA": 3.73, "HSE06": 5.4}, "last_filled_and_first_empty_levels'_shifts_from_the_polar_phase_eV": {"HSE06": [-0.12, -0.03]}, "lowest_sites_found": [{"what": "anion vacancy", "bonded_sites": ["Hf", "Si", "Zr"], "nearest_dopant_A": 2.1, "nearest_vacancy_A": 8.6}, {"what": "anion vacancy", "bonded_sites": ["Hf", "Hf", "La"], "nearest_dopant_A": 2.2, "nearest_vacancy_A": 8.6}]}, "antipolar orthorhombic (Pbca)": {"search": "PET-MAD relaxed 331 starts, of which 162 kept this phase, and r²SCAN+rVV10 refined 8.", "r²SCAN+rVV10": {"a_b_c_A": [5.297, 5.071, 5.145], "volume_per_cation_site_A3": 34.55, "by_element": {"La": {"coordination": 7.1, "bond_A": 2.431, "bader_charge_e": 2.16}, "Hf": {"coordination": 6.5, "bond_A": 2.13, "bader_charge_e": 2.72}, "Zr": {"coordination": 6.3, "bond_A": 2.133, "bader_charge_e": 2.67}, "Si": {"coordination": 4.4, "bond_A": 1.691, "bader_charge_e": 3.3}, "O": {"coordination": 2.9, "bond_A": 2.087, "bader_charge_e": -1.38}}}, "r²SCAN": {"a_b_c_A": [5.308, 5.092, 5.16]}, "PBEsol": {"a_b_c_A": [5.284, 5.071, 5.137]}, "LDA": {"a_b_c_A": [5.24, 5.026, 5.094]}, "gap_eV": {"r²SCAN+rVV10": 4.25, "r²SCAN": 4.28, "PBEsol": 3.76, "LDA": 3.73, "HSE06": 5.37}, "last_filled_and_first_empty_levels'_shifts_from_the_polar_phase_eV": {"HSE06": [-0.16, -0.1]}, "lowest_sites_found": [{"what": "anion vacancy", "bonded_sites": ["Hf", "Zr", "Zr"], "nearest_dopant_A": 3.7, "nearest_vacancy_A": 2.9}, {"what": "anion vacancy", "bonded_sites": ["Hf", "La", "Zr", "Zr"], "nearest_dopant_A": 2.2, "nearest_vacancy_A": 2.9}]}, "tetragonal (P4₂/nmc)": {"search": "PET-MAD relaxed 283 starts, of which 177 kept this phase, and r²SCAN+rVV10 refined 14.", "r²SCAN+rVV10": {"a_b_c_A": [5.187, 5.19, 5.136], "volume_per_cation_site_A3": 34.57, "by_element": {"La": {"coordination": 7.6, "bond_A": 2.433, "bader_charge_e": 2.15}, "Hf": {"coordination": 6.8, "bond_A": 2.149, "bader_charge_e": 2.73}, "Zr": {"coordination": 6.5, "bond_A": 2.143, "bader_charge_e": 2.68}, "Si": {"coordination": 4.0, "bond_A": 1.643, "bader_charge_e": 3.31}, "O": {"coordination": 3.1, "bond_A": 2.102, "bader_charge_e": -1.38}}, "rms_shift_from_the_pure_phase_A": 0.38, "share_of_Hf_and_Zr_with_eight_bonds_of_those_that_vacancies_allow": 0.41}, "r²SCAN": {"a_b_c_A": [5.205, 5.206, 5.15]}, "PBEsol": {"a_b_c_A": [5.175, 5.182, 5.128]}, "LDA": {"a_b_c_A": [5.131, 5.135, 5.086]}, "gap_eV": {"r²SCAN+rVV10": 4.29, "r²SCAN": 4.31, "PBEsol": 3.84, "LDA": 3.82, "HSE06": 5.47}, "last_filled_and_first_empty_levels'_shifts_from_the_polar_phase_eV": {"HSE06": [-0.09, 0.07]}, "lowest_sites_found": [{"what": "anion vacancy", "bonded_sites": ["Hf", "Si", "Zr", "Zr"], "nearest_dopant_A": 2.1, "nearest_vacancy_A": 6.3}, {"what": "anion vacancy", "bonded_sites": ["Hf", "Zr", "Zr", "Zr"], "nearest_dopant_A": 4.2, "nearest_vacancy_A": 6.3}]}, "non-polar orthorhombic (Pbcn)": {"search": "PET-MAD relaxed 387 starts, of which 0 kept this phase, and r²SCAN+rVV10 refined 2.", "not_found": "In r²SCAN+rVV10 it relaxed to a structure nearer to the tetragonal phase. It ended 0.41 Å rms from the pure tetragonal phase, with 7 atoms over 0.7 Å from its sites, and 23% of the way to the antipolar phase. That end lies at -18.5 meV per formula unit from the polar phase."}}, "r²SCAN+rVV10_structure_of_the_polar_phase": {"cell_A": [[10.693, 0.0, 0.0], [0.0, 10.221, 0.0], [0.0, 0.0, 10.255]], "fractional_positions": {"La": "0.9987 0.0047 0.0161; 0.5041 0.4845 0.4994; 0.4982 0.7625 0.7476; 0.7481 0.4788 0.2363", "Hf": "0.0202 0.9994 0.5021; 0.9882 0.2430 0.7465; 0.0182 0.5095 0.4938; 0.9894 0.7448 0.2573; 0.2772 0.2189 0.5073; 0.2678 0.7397 0.4936; 0.4711 0.2538 0.7700; 0.5145 0.5182 0.9979; 0.5045 0.7458 0.2490; 0.7648 0.9759 0.7636; 0.7586 0.2354 0.9803; 0.7846 0.2352 0.4968; 0.7651 0.7411 0.9963", "Zr": "0.0095 0.2476 0.2656; 0.0100 0.5096 0.9917; 0.9807 0.7343 0.7395; 0.2388 0.0042 0.2605; 0.2289 0.9973 0.7655; 0.2494 0.2521 0.9955; 0.2335 0.5192 0.7455; 0.2724 0.7414 0.0106; 0.5156 0.0202 0.0059; 0.5161 0.9947 0.4896; 0.7340 0.0173 0.2520; 0.7445 0.5036 0.7489; 0.7616 0.7266 0.4838", "Si": "0.2191 0.5253 0.2707; 0.4126 0.3158 0.2207", "O": "0.1457 0.1523 0.1409; 0.1265 0.1410 0.3913; 0.1451 0.1320 0.6320; 0.1157 0.1563 0.8766; 0.9831 0.4094 0.1604; 0.1556 0.4092 0.3714; 0.0756 0.3978 0.6553; 0.1697 0.4105 0.9157; 0.1583 0.6090 0.1406; 0.1190 0.6427 0.3719; 0.1287 0.6432 0.6177; 0.1119 0.6489 0.8740; 0.0886 0.8916 0.1885; 0.1746 0.8989 0.4273; 0.0640 0.9034 0.6771; 0.1743 0.8955 0.9228; 0.3921 0.1750 0.1427; 0.3594 0.0695 0.3971; 0.4165 0.1326 0.6206; 0.3576 0.1165 0.8855; 0.2868 0.4000 0.1710; 0.3998 0.3126 0.3780; 0.3260 0.3570 0.6557; 0.4157 0.3572 0.9292; 0.4153 0.6404 0.1101; 0.3402 0.5983 0.3466; 0.3632 0.6160 0.6228; 0.3601 0.6095 0.8784; 0.3308 0.8561 0.1814; 0.4396 0.8149 0.4329; 0.3189 0.8725 0.6510; 0.4146 0.8663 0.9346; 0.6502 0.1345 0.1109; 0.6415 0.1235 0.4153; 0.6129 0.1502 0.8625; 0.5309 0.4029 0.1761; 0.6832 0.3785 0.4269; 0.5816 0.3952 0.7117; 0.6903 0.4145 0.9760; 0.6456 0.6542 0.1229; 0.6202 0.6310 0.3662; 0.6519 0.6276 0.6213; 0.6278 0.6311 0.8775; 0.5669 0.9189 0.1743; 0.6735 0.8809 0.3964; 0.6028 0.9587 0.6597; 0.6605 0.9008 0.9179; 0.8756 0.1760 0.1337; 0.8866 0.1038 0.3692; 0.8877 0.0981 0.6238; 0.8610 0.1173 0.8643; 0.9256 0.3459 0.4215; 0.8169 0.3284 0.6721; 0.9220 0.3539 0.9017; 0.9053 0.6469 0.1073; 0.8788 0.6062 0.3719; 0.8893 0.5905 0.6227; 0.8668 0.6093 0.8718; 0.8318 0.8783 0.1515; 0.9276 0.8443 0.4184; 0.8195 0.8280 0.6515; 0.8918 0.8568 0.8803"}}, "notes_on_the_results": {"doubts": ["The cell that is listed as tetragonal is so only on average. It has distorted with the cell's own period, and only 41% of the Hf and Zr that could have eight bonds keep them. An undistorted tetragonal phase would lie higher."]}, "run_times": ["one phase's search with PET-MAD, and its r²SCAN+rVV10 relaxations in our DFT code, 20 runs (94 atoms): 892 to 5,340 s each on 8 vCPUs (AMD EPYC, Intel Xeon).", "tighter r²SCAN+rVV10 relaxations of the phases in our DFT code, 11 runs (94 atoms): 71 to 249 s each on 8 vCPUs (AMD EPYC, Intel Xeon).", "r²SCAN+rVV10 single points in our DFT code, with a search for lower electronic states and Bader charges (94 atoms): 2,425 s on 8 vCPUs (Intel Xeon).", "the phases, bands and saddle relaxed again in r²SCAN, in our DFT code, with steps from PET-MAD (94 atoms): 721 s on 8 vCPUs (Intel Xeon).", "tighter r²SCAN relaxations of the phases in our DFT code (94 atoms): 271 s on 8 vCPUs (AMD EPYC).", "r²SCAN single points in our DFT code, with a search for lower electronic states (94 atoms): 399 s on 8 vCPUs (Intel Xeon).", "the phases, bands and saddle relaxed again in PBEsol, in our DFT code, with steps from PET-MAD (94 atoms): 519 s on 8 vCPUs (Intel Xeon).", "tighter PBEsol relaxations of the phases in our DFT code (94 atoms): 391 s on 8 vCPUs (Intel Xeon).", "PBEsol single points in our DFT code, with a search for lower electronic states (94 atoms): 111 s on 8 vCPUs (Intel Xeon).", "the phases, bands and saddle relaxed again in LDA, in our DFT code, with steps from PET-MAD (94 atoms): 204 s on 8 vCPUs (AMD EPYC).", "tighter LDA relaxations of the phases in our DFT code (94 atoms): 437 s on 8 vCPUs (Intel Xeon).", "LDA single points in our DFT code, with a search for lower electronic states (94 atoms): 112 s on 8 vCPUs (Intel Xeon).", "HSE06 single points in our DFT code, with a search for lower electronic states (94 atoms): 1,801 s on 16 vCPUs (Intel Xeon).", "r²SCAN+rVV10 single points in our DFT code, with a search for lower electronic states (94 atoms): 175 s on 8 vCPUs (AMD EPYC)."]}